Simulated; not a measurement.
{"material": "amorphous Ta₇₄Al₂₆ oxide", "family": "amorphous high-κ oxides", "design": {"base": "Ta", "second": "Al", "second_percent": 26, "third": null, "third_percent": 0, "fourth": null, "fourth_percent": 0, "nitrogen": 0}, "nominal_atomic_percent": {"Al": 8.02, "O": 69.14, "Ta": 22.84}, "method": "One cell of this glass, which learned potentials quenched from the melt and DFT then relaxed. One cell's values scatter about the glass's. Springs kept the hot anions from pairing. So fast a quench leaves more disorder than a real glass has, and the composition may really crystallise or unmix. VASP then calculated the cells in r²SCAN+rVV10 at one k-point, without spin. A cell counts as relaxed if no force is over 0.15 eV/Å. A learned potential proposes how the ions follow a strain or a field, and directions in which it slides are pinned. That can leave one cell's modulus a fifth too high. The moduli are Voigt's averages, an upper bound. Neighbours are counted within 1.32 times the cation's usual distance to its three nearest anions, and their means are over the cations. The mean bond length averages each kind of bond's median. The formation energy is from the elements' crystals and molecules, whose runs had their own cutoff and k-meshes, with no correction. The electrons' responses are plain r²SCAN's. The spectrum is of independent electrons on a finer mesh, with the empty bands raised by HSE06's shift. Tauc's line is fitted where α is 30,000 to 200,000 per cm, and no gap is given where it ends well below the cells' lowest transitions. The index is at 633 nm, from ε∞ in a finite field, with that spectrum's dispersion.", "check_against_measurements": {"summary": "Against measurements on dense films and bulk glasses of oxides and oxynitrides, this method's mean error, and its root-mean-square error in a change, were: density 1% low and 5% (45 cases); Young's modulus 18% low and 21% (29 cases); index 1% high and 3% (34 cases); dielectric constant κ 3% low and 37% (76 cases); Tauc gap 13% low and 23% (31 cases, and 1 with no value). Over amorphous materials of all sorts, they were 1% high and 2% for 50 bond lengths, and 1% high and 13% for 53 coordination numbers. No formation energy or thermal conductivity was compared.", "properties": {"density": {"bar": "met", "least_change_taken_as_resolved": "12%"}, "Young's modulus": {"bar": "missed, with an error in a change of 21% (23% among films), against a bar of 11% and 64% for predicting no change", "least_change_taken_as_resolved": "26%"}, "refractive index": {"bar": "missed, with an error in a change of 4.1% among films, against a bar of 3.5% and 19% for predicting no change", "least_change_taken_as_resolved": "7%"}, "dielectric constant κ": {"bar": "missed, with an error in a change of 37% (45% among films), against a bar of 15% and 90% for predicting no change", "least_change_taken_as_resolved": "57%"}, "Tauc gap": {"bar": "missed, with an error in a change of 23%, against a bar of 9% and 39% for predicting no change", "least_change_taken_as_resolved": "26%"}, "mean bond length": {"bar": "missed, with an error in a change of 2.7% among films, against a bar of 2% and 22% for predicting no change", "least_change_taken_as_resolved": "4%"}, "mean coordination number": {"bar": "missed, with an error in a change of 13% (15% among films), against a bar of 10% and 69% for predicting no change", "least_change_taken_as_resolved": "17%"}}}, "atoms_in_the_cell": {"Al": 8, "O": 72, "Ta": 24}, "density_g_per_cm3": 6.545, "youngs_modulus_gpa": 93.427, "mean_coordination": 5.312, "mean_bond_length_angstrom": 1.924, "formation_energy_ev_per_atom": -3.039, "static_dielectric_constant": 13.982, "refractive_index": 1.968, "tauc_gap_ev": 4.605, "bulk_modulus_gpa": 80.838, "shear_modulus_gpa": 35.731, "electronic_dielectric_constant": 3.73, "hse06_gap_between_levels_at_gamma_ev": 4.475, "failures": [], "structure_from_the_learned_potential": {"cubic_cell_side_angstrom": 11.393, "positions_angstrom": {"Al": [[5.932, 2.498, 0.682], [11.372, 7.673, 5.181], [4.647, 8.079, 10.081], [1.348, 7.124, 8.243], [9.246, 3.066, 0.435], [6.095, 1.644, 9.253], [8.827, 5.55, 4.926], [3.886, 0.602, 2.344]], "O": [[6.953, 0.716, 3.707], [10.236, 2.636, 1.863], [11.195, 5.437, 1.393], [9.508, 9.171, 6.644], [0.95, 8.184, 0.716], [7.648, 2.237, 0.45], [3.381, 9.282, 10.344], [7.56, 6.044, 3.83], [10.103, 8.371, 8.964], [3.369, 11.29, 0.857], [5.16, 1.775, 2.112], [3.732, 3.842, 8.489], [10.612, 0.388, 6.422], [9.182, 1.925, 4.254], [9.942, 4.652, 3.934], [9.75, 6.94, 5.44], [4.631, 10.756, 3.344], [3.709, 4.012, 2.602], [8.267, 10.245, 4.389], [10.915, 0.131, 3.376], [0.935, 6.845, 3.98], [6.575, 9.226, 2.608], [4.892, 1.366, 7.978], [1.893, 9.893, 2.61], [0.244, 7.358, 6.907], [1.028, 3.793, 3.14], [2.393, 2.089, 7.034], [10.143, 2.719, 7.788], [0.389, 9.346, 4.861], [2.835, 0.819, 9.873], [7.202, 2.926, 8.639], [3.346, 10.558, 7.693], [4.136, 2.057, 4.845], [5.046, 8.039, 8.386], [2.351, 11.335, 5.395], [6.601, 2.745, 5.85], [4.295, 6.509, 10.908], [2.65, 6.233, 7.459], [8.522, 4.638, 1.387], [6.595, 3.665, 3.311], [3.048, 3.839, 11.355], [9.858, 1.628, 10.844], [10.02, 4.193, 10.613], [2.939, 4.306, 5.293], [7.058, 0.398, 10.043], [8.595, 11.388, 1.571], [1.083, 10.348, 10.899], [7.555, 6.935, 1.233], [0.796, 5.882, 9.403], [2.529, 6.166, 1.693], [9.435, 11.13, 9.077], [5.728, 4.284, 0.866], [9.82, 9.957, 11.228], [0.867, 0.297, 8.226], [7.225, 10.028, 7.692], [8.444, 4.495, 6.243], [4.003, 8.584, 1.43], [10.231, 7.543, 2.382], [1.223, 8.717, 9.039], [9.878, 5.615, 8.199], [7.688, 7.187, 7.392], [8.103, 0.983, 6.746], [5.032, 2.278, 10.538], [2.4, 1.306, 3.047], [5.398, 11.333, 5.731], [5.262, 6.348, 2.154], [5.911, 8.719, 5.392], [0.72, 4.064, 7.197], [0.466, 2.256, 5.119], [1.208, 3.066, 9.508], [10.088, 7.202, 11.04], [6.053, 8.626, 11.017]], "Ta": [[9.645, 7.359, 7.451], [5.941, 2.202, 4.24], [1.158, 10.794, 4.057], [3.056, 2.692, 9.84], [5.846, 8.097, 1.379], [3.954, 5.227, 0.861], [2.636, 3.126, 3.739], [3.845, 0.666, 6.58], [10.671, 3.034, 3.592], [2.562, 9.663, 0.744], [8.698, 0.269, 10.962], [9.484, 6.405, 1.157], [11.078, 8.832, 10.556], [6.178, 10.28, 4.25], [11.075, 4.403, 9.12], [8.168, 2.855, 7.092], [6.392, 8.507, 7.207], [2.551, 4.415, 7.089], [6.898, 5.234, 2.296], [2.079, 10.625, 9.113], [0.821, 6.788, 2.136], [8.997, 0.233, 3.365], [0.355, 1.825, 6.975], [9.124, 10.879, 7.316]]}}, "structure_relaxed_by_dft": {"cubic_cell_side_angstrom": 11.316, "positions_angstrom": {"Al": [[5.898, 2.376, 0.541], [11.226, 7.778, 5.12], [4.546, 7.996, 10.048], [1.295, 7.137, 8.158], [9.206, 3.051, 0.51], [6.247, 1.644, 9.04], [8.935, 5.509, 4.777], [3.919, 0.546, 2.312]], "O": [[6.917, 0.875, 3.72], [9.577, 2.54, 2.263], [10.837, 5.385, 1.742], [9.543, 9.143, 6.66], [0.923, 8.067, 0.716], [7.617, 2.162, 0.335], [3.244, 9.143, 10.323], [8.117, 5.897, 3.282], [9.891, 8.179, 9.003], [3.412, 11.124, 0.857], [5.177, 1.739, 2.032], [3.728, 4.048, 8.147], [10.598, 0.509, 6.468], [9.116, 2.063, 4.761], [10.346, 4.57, 4.375], [9.616, 6.999, 5.346], [4.689, 10.732, 3.389], [3.574, 3.786, 2.406], [8.297, 10.326, 4.326], [10.828, 0.522, 3.442], [1.006, 6.933, 4.007], [6.499, 9.06, 2.699], [4.78, 1.482, 8.015], [1.676, 9.93, 2.591], [0.187, 7.351, 6.831], [0.919, 3.405, 2.813], [2.544, 1.955, 7.189], [10.147, 2.827, 7.677], [0.277, 9.466, 4.81], [2.824, 0.754, 9.837], [7.286, 2.944, 8.412], [3.414, 10.399, 7.733], [4.025, 2.001, 4.825], [5.002, 7.969, 8.388], [2.416, 11.17, 5.416], [6.493, 2.66, 5.79], [4.231, 6.435, 10.852], [2.675, 6.56, 7.231], [8.356, 4.636, 1.043], [6.356, 3.921, 3.425], [3.077, 3.739, 10.825], [9.963, 1.55, 11.071], [10.174, 4.018, 10.57], [2.927, 4.389, 5.021], [7.124, 0.383, 9.871], [8.471, 11.311, 1.631], [0.991, 10.274, 10.88], [7.308, 6.912, 1.132], [0.914, 5.81, 9.275], [2.277, 5.841, 1.512], [9.587, 11.045, 9.135], [5.643, 4.139, 0.746], [9.626, 9.822, 11.29], [0.9, 0.216, 8.186], [7.287, 9.884, 7.772], [8.245, 4.541, 6.029], [3.76, 8.416, 1.597], [10.236, 7.708, 2.493], [1.08, 8.665, 9.01], [9.855, 5.517, 8.095], [7.596, 7.083, 7.31], [7.989, 0.893, 6.863], [5.088, 2.231, 10.29], [2.408, 1.142, 3.055], [5.463, 11.226, 5.805], [5.113, 6.19, 2.11], [5.935, 8.687, 5.381], [0.875, 4.176, 7.019], [0.783, 2.208, 5.15], [1.138, 2.794, 9.046], [9.97, 7.129, 11.19], [5.82, 8.681, 11.065]], "Ta": [[9.535, 7.252, 7.399], [5.777, 2.311, 4.168], [1.106, 10.92, 4.063], [3.292, 2.486, 9.271], [5.628, 8.018, 1.451], [3.771, 5.006, 0.69], [2.516, 3.019, 3.675], [3.842, 0.525, 6.539], [10.649, 2.885, 3.81], [2.43, 9.574, 0.815], [8.691, 0.276, 10.946], [9.257, 6.512, 1.456], [10.89, 8.731, 10.547], [6.258, 10.226, 4.261], [11.092, 4.314, 9.02], [8.206, 2.833, 6.814], [6.35, 8.453, 7.221], [2.612, 4.757, 6.827], [6.763, 5.135, 2.044], [2.067, 10.456, 9.119], [0.746, 6.735, 2.186], [8.87, 0.515, 3.356], [0.504, 1.861, 7.143], [9.173, 10.831, 7.367]]}}, "run_times": ["melt and quench on the learned potential PET-MAD-S 1.6 (with VASP's single points, to correct its pressure), 6 runs (97 to 104 atoms): 4,974 to 9,202 s each on 4 vCPUs (AMD EPYC, Intel Xeon).", "r²SCAN+rVV10 relaxation in VASP, 6 runs (97 to 104 atoms): 407 to 1,463 s each on 16 vCPUs (AMD EPYC, Intel Xeon).", "r²SCAN response to a field in VASP, 4 runs (97 to 104 atoms): 1,115 to 2,388 s each on 16 vCPUs (AMD EPYC, Intel Xeon).", "r²SCAN+rVV10 force constants in VASP, 4 runs (97 to 104 atoms): 504 to 847 s each on 16 vCPUs (AMD EPYC, Intel Xeon).", "r²SCAN+rVV10 elastic constants in VASP, 6 runs (97 to 104 atoms): 662 to 1,442 s each on 16 vCPUs (AMD EPYC).", "HSE06 levels in VASP, 4 runs (97 to 104 atoms): 165 to 269 s each on 16 vCPUs (AMD EPYC, Intel Xeon).", "r²SCAN optical spectrum in VASP, 4 runs (97 to 104 atoms): 478 to 1,072 s each on 16 vCPUs (AMD EPYC).", "r²SCAN response to a field in VASP (again, by damped steps, as the Born charges had missed their sum rule) (104 atoms): 1,782 s on 16 vCPUs (Intel Xeon)."]}